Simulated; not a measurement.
{"material": "amorphous In₅₇Zn₄₃ oxide", "nominal_atomic_percent": {"In": 24.95, "O": 56.24, "Zn": 18.82}, "how_its_cells_were_made": "The learned potential PET-MAD-S 1.6 cooled 6 melts of about 99 atoms (starting temperature 2900 to 3500 K) at 64 to 230 K/ps, with its pressure corrected to DFT's, to 45% of their starting temperature, and then to 300 K in a few ps. VASP, in r²SCAN+rVV10 without spin, then relaxed each glass's atoms and volume at 0 K. Springs kept the hot anions from pairing. So fast a quench leaves more disorder than a real glass has, and the composition may really crystallise or unmix.", "cell": "Number 3 of 6. One cell's values scatter about the glass's.", "atoms_in_the_cell": {"In": 24, "O": 55, "Zn": 19}, "structure": {"method": "A learned potential's quench, last relaxed in r²SCAN+rVV10 by our DFT code.", "cubic_cell_side_angstrom": 10.829, "positions_angstrom": {"In": [[5.19, 5.68, 2.31], [2.23, 5.46, 3.81], [8.07, 6.99, 8.44], [8.12, 5.07, 3.08], [7.49, 4.05, 6.39], [7.28, 1.54, 8.31], [1.36, 0.17, 4.43], [0.49, 7.6, 9.45], [4.84, 0.1, 10.67], [3.14, 8.34, 2.21], [6.82, 0.59, 5.1], [6.79, 4.76, 10.21], [10.24, 0.9, 9.54], [10.22, 5.99, 6.08], [3.13, 5.27, 10.51], [7.68, 8.27, 4.57], [2.21, 2.33, 9.27], [6.94, 2.16, 1.47], [9.41, 9.39, 6.75], [8.62, 7.41, 0.9], [9.21, 0.01, 2.81], [1.67, 10.3, 7.64], [0.89, 2.51, 1.64], [5.63, 7.73, 10.62]], "O": [[4.88, 1.39, 1.55], [4.86, 9.16, 9.28], [3.79, 4.18, 3.13], [8.15, 8.88, 2.48], [0.79, 4.34, 2.68], [2.15, 1.53, 3.0], [2.57, 3.26, 0.26], [9.69, 7.66, 5.01], [3.14, 9.84, 3.64], [5.5, 4.61, 5.89], [0.46, 2.2, 5.39], [8.84, 5.76, 10.07], [7.98, 2.04, 6.18], [6.4, 3.49, 8.36], [6.78, 0.87, 10.35], [6.07, 6.36, 9.02], [3.01, 10.7, 6.12], [8.59, 10.27, 4.95], [10.58, 7.97, 0.52], [3.27, 2.8, 7.37], [5.14, 9.29, 1.21], [0.38, 10.07, 6.05], [5.92, 0.33, 7.15], [4.66, 7.89, 6.46], [7.49, 8.35, 6.87], [9.56, 0.01, 0.58], [3.91, 6.86, 0.83], [9.94, 1.99, 2.69], [3.4, 5.33, 8.47], [0.22, 9.85, 2.97], [4.99, 4.37, 0.45], [4.94, 1.58, 4.74], [2.36, 9.63, 0.78], [3.28, 0.56, 9.36], [6.8, 6.44, 4.06], [9.1, 4.46, 4.84], [6.51, 3.79, 2.92], [6.76, 6.37, 1.13], [0.2, 2.6, 10.5], [1.45, 7.11, 2.77], [8.73, 10.69, 8.37], [7.23, 0.72, 2.89], [3.98, 6.8, 3.74], [1.29, 5.12, 5.69], [0.84, 1.49, 7.97], [2.25, 8.21, 8.38], [9.17, 2.58, 8.56], [7.65, 8.39, 10.11], [0.57, 9.91, 9.4], [5.93, 9.53, 4.44], [1.13, 5.8, 10.41], [10.11, 7.57, 7.77], [9.58, 6.28, 2.39], [8.7, 5.34, 7.32], [8.06, 3.52, 0.5]], "Zn": [[3.68, 7.06, 7.84], [4.09, 9.26, 5.2], [4.23, 1.24, 6.66], [0.43, 5.98, 1.38], [8.09, 10.19, 10.29], [2.86, 9.34, 9.84], [1.76, 3.28, 6.29], [0.44, 9.77, 0.87], [6.37, 9.78, 2.52], [9.97, 2.03, 6.8], [10.64, 7.97, 3.37], [3.96, 3.05, 1.55], [10.42, 3.29, 4.03], [9.59, 3.92, 10.01], [5.15, 3.43, 4.35], [5.26, 6.5, 5.27], [5.84, 9.21, 7.55], [4.7, 4.18, 7.71], [3.95, 0.75, 3.18]]}}, "density": {"method": "The volume that VASP's r²SCAN+rVV10 gave after the learned potential's quench.", "known_error": "It was 4% from the measured density (root mean square) in 45 oxide glasses and dense films.", "g_per_cm3": 6.38}, "thermal_conductivity": {"method": "Calculated by the harmonic theory of Allen and Feldman, in r²SCAN+rVV10 without spin, by our plane-wave PAW DFT code. That relaxed the cell's atoms again at its volume, to 0.003 eV/Å, and found its force constants by perturbation theory, at 500 eV and Γ. They were interpolated to 4×4×4 wavevectors, with the long-ranged forces of the Born charges. A mode's diffusivity sums its couplings to the others by the heat flux, and we gave that sum's delta function a Gaussian's standard deviation of 0.99 meV, which is four spacings of the lower half of the modes. The modes have Bose–Einstein statistics, and the structure is frozen at every temperature. Anharmonicity, the long free paths of sound waves, any electrons' heat and a film's interfaces are left out.", "known_error": "It usually reads low, and it failed its check on films. For about 55 bulk oxide glasses at room temperature, it gave a median 0.8 of the measured value, and 0.65 to 1.1 for eight in ten. About a quarter of those were measured as diffusivities, which we multiplied by our own heat capacities. For 19 oxide and nitride films the median was 0.8 too, but that range was 0.5 to 1.6, and it predicted the changes between one laboratory's films no better than assuming none. In–Zn and In–Ga–Zn oxides read 0.45 to 0.75, and no oxide of Hf or Zr could be checked. Other temperatures are nearly unchecked, and the cold values can be much lower still, as Si₃N₄'s was at 100 K.", "at_300_k_w_per_m_k": 0.759, "along_x_y_and_z_at_300_k_w_per_m_k": [0.773, 0.749, 0.755], "by_temperature_w_per_m_k": {"100 K": 0.436, "150 K": 0.568, "200 K": 0.658, "250 K": 0.718, "300 K": 0.759, "400 K": 0.808, "500 K": 0.834, "600 K": 0.849}}, "dielectric_response": {"method": "Perturbation theory in r²SCAN+rVV10 by our DFT code, on a shifted 2×2×2 mesh, with the ions' part from the harmonic modes at Γ. One soft mode can dominate that part in a cell.", "known_error": "These weren't themselves checked against measurements. In 356 oxide cells both constants were a median 2% above those of a method in VASP, whose static constant erred by about 25% against measured oxides. That one was 1.6 to 1.8 times too high for five of nine films with much La or Zr, and only 0.4 to 0.6 of the four highest measured constants, those of Nb₂O₅, SrTa₂O₆, LaLuO₃ and a bismuth borate.", "electronic_dielectric_constant": 4.5, "static_dielectric_constant": 14.3, "mean_born_charges_e": {"In": 3.19, "O": -2.12, "Zn": 2.12}}, "notes_on_the_results": {"remarks": ["1 of the 6 melts showed Bragg peaks at first, and ended amorphous only when cooled again, faster."]}, "run_times": ["r²SCAN+rVV10 relaxation, perturbation theory with a field and Allen–Feldman sums in our DFT code (98 atoms): 624 s on 16 vCPUs (AMD EPYC)."]}